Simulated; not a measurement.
{"series": "Knocking Hf, kicked with any ligands of its own, off bare monoclinic HfO₂(-111), along the normal, after a modification (9 in the cell, or 6.9 per nm²)", "what_changes": "the modifier, and with it the site", "about": "These values are gathered from the members' own records, and the series may have further members that aren't given here. A pair of members is compared in the methods that have both. The methods disagree on it if two put it in opposite orders, each by more than any stated margin, and it's otherwise too close to tell if one is within that margin. Signs are counted likewise. A percentage is null where the mean size is within the margin. Agreement between methods doesn't show that they're right.", "quantities": [{"quantity": "the least kick that takes it off, in eV", "methods_and_checks": ["Molecular dynamics in r²SCAN in VASP, on few k-points, with each threshold found to within 3%. Where surfaces are compared, each has one site, chosen for its few bonds to the host, and beside a foreign atom if any is. It needn't be the easiest site. A group's atoms all get the same velocity, and the threshold for a recoil of just one of them could be quite different. A sample was searched again in other functionals. Three thresholds in r²SCAN were checked against electron-beam damage. A threshold's largest part is the energy to free an atom, which was checked by 24 elements' cohesive energies, without zero-point or spin–orbit terms. In r²SCAN those are a mean of 0.36 eV (6%) off, and the differences between elements 0.51 eV (25%), of which 94% have the right sign. The three thresholds meet the marks that were set beforehand, and those differences miss theirs, of 20%. Neither check has a surface of this sort, so it's unchecked."], "members": [{"member": "O replaced by 2 Br: HfBr₃ from atom 83, with 3 bonds to Br", "note": "Every kick down to 0.2325 eV took the Hf off, as HfBr₄. After the three weaker ones, down to 0.1919 eV, that molecule was off the slab and still rising when the time ran out, with 0.17 to 0.19 eV, so it would probably have left too. No weaker kick was tried."}, {"member": "O replaced by S: Hf from atom 80, with 5 bonds to S", "note": "HfS₃ leaves.", "r²SCAN": 15.7}, {"member": "added HBr: HfBr from atom 79, with 6 bonds to Br and O", "note": "HfBr₂(OH)₂ leaves. Its own record lists doubts.", "r²SCAN": 18.1}, {"member": "added HCl: HfCl from atom 98, with 6 bonds to Cl and O", "note": "The search was stopped unfinished, for want of computing time. A kick of 16.21 eV took the Hf off, as HfCl₃(OH). The threshold may be much lower. Its own record lists doubts."}]}, {"quantity": "the frozen removal energy, in eV", "methods_and_checks": ["In VASP, on few k-points. The energy to take the kicked atoms far away with every atom frozen, theirs and the slab's, as single points on the r²SCAN structure. The slab and the free atoms are each neutral, and each the lowest that a few starting spins led to. The other methods start from r²SCAN's electronic states, and only rVV10 has long-range dispersion. Nothing relaxes, so it's more than a desorption energy. It can't be measured."], "members": [{"member": "O replaced by 2 Br: HfBr₃ from atom 83, with 3 bonds to Br", "r²SCAN": 4.68, "r²SCAN+rVV10": 5.16, "PBEsol": 4.68, "RPBE": 3.58, "HSE06": 4.53}, {"member": "O replaced by S: Hf from atom 80, with 5 bonds to S", "r²SCAN": 16.43, "r²SCAN+rVV10": 16.71, "PBEsol": 16.93, "RPBE": 15.11, "HSE06": 16.41}, {"member": "added HBr: HfBr from atom 79, with 6 bonds to Br and O", "note": "Its own record lists doubts.", "r²SCAN": 20.33, "r²SCAN+rVV10": 20.86, "PBEsol": 20.15, "RPBE": 17.53, "HSE06": 20.36}, {"member": "added HCl: HfCl from atom 98, with 6 bonds to Cl and O", "note": "Its own record lists doubts.", "r²SCAN": 20.17, "r²SCAN+rVV10": 20.68, "PBEsol": 19.98, "RPBE": 17.46, "HSE06": 20.07}], "agreement": {"margin": 0.1, "all methods": {"on_each_member's_sign": {"agree": 4, "disagree": 0}, "on_each_pair's_order": {"agree": 5, "disagree": 0, "too_close_to_tell": 1}}, "r²SCAN+rVV10 against r²SCAN": {"on_each_member's_sign": {"agree": 4, "disagree": 0}, "on_each_pair's_order": {"agree": 6, "disagree": 0}, "mean_difference": 0.45, "mean_absolute_difference_as_percent_of_the_mean_size": 2.9, "mean_absolute_difference_in_changes_between_members_as_percent_of_their_mean_size": 1.5}, "PBEsol against r²SCAN": {"on_each_member's_sign": {"agree": 4, "disagree": 0}, "on_each_pair's_order": {"agree": 6, "disagree": 0}, "mean_difference": 0.0325, "mean_absolute_difference_as_percent_of_the_mean_size": 1.4, "mean_absolute_difference_in_changes_between_members_as_percent_of_their_mean_size": 4.4}, "RPBE against r²SCAN": {"on_each_member's_sign": {"agree": 4, "disagree": 0}, "on_each_pair's_order": {"agree": 5, "disagree": 0, "too_close_to_tell": 1}, "mean_difference": -1.98, "mean_absolute_difference_as_percent_of_the_mean_size": 12.9, "mean_absolute_difference_in_changes_between_members_as_percent_of_their_mean_size": 12.8}, "HSE06 against r²SCAN": {"on_each_member's_sign": {"agree": 4, "disagree": 0}, "on_each_pair's_order": {"agree": 6, "disagree": 0}, "mean_difference": -0.06, "mean_absolute_difference_as_percent_of_the_mean_size": 0.5, "mean_absolute_difference_in_changes_between_members_as_percent_of_their_mean_size": 1.2}}}]}